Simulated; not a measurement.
{"material": "amorphous Ta₀.₆Y₀.₄O₂.₁ on monolayer MoTe₂", "family": "amorphous insulators on monolayer channels", "design": {"channel": "MoTe2", "host": "Ta", "guest": "Y", "share": 0.4, "nitrogen": 0}, "what": "one periodic stack of amorphous Ta₀.₆Y₀.₄O₂.₁ and monolayer MoTe₂, with two interfaces", "formula": "Mo12Ta25Y17H8O92Te24", "method": "A stack is periodic, with one perfect trigonal prismatic sheet of 12 formula units between the two faces of a film of the insulator. The film was melted and quenched alone by the learned potential PET-MAD, with every mass set to 25 u, and four hydrogens on each face, which extra anions balance (two H₂O in an oxide). Restraints kept it within 21 Å, the anions apart, and each hydrogen on an anion near its face. That potential, with D3's dispersion, laid the sheet on the film and set the stack's height. Then r²SCAN+rVV10 relaxed its atoms for up to about eight steps at Γ, and r²SCAN at one other k-point lined up the sheet and the film's middle by the potentials at their atoms. The insulator's edges are medians over 6 cells of the glass alone, which PET-MAD quenched and r²SCAN relaxed. They are from PBE0 with 1/ε∞ of exact exchange, in one snapshot of PET-MAD's zero-point and 300 K vibrations. The sheet is cut from the 2H crystal, as r²SCAN+rVV10 relaxes that. Its edges are the free sheet's in HSE06, each moved as spin–orbit coupling moves r²SCAN's. The code is our DFT code, but for the crystal, the spin–orbit shifts and the glass's ε∞, which are VASP's.", "check_against_measurements": {"summary": "This method failed its check, against 20 barriers for holes by photoemission on MoS₂ and WS₂ of one or more layers. A change of insulator was 1.31 eV off (root mean square), where 0.5 was allowed and predicting no change gives 1.28. The values were 1.0 eV off, and the worst, one each of TiO₂ and ZnO, 2.5 eV. Three changes of channel on silica were 0.95 eV off, against 0.57. Six conduction edges by internal photoemission were from 0.4 eV too low to 1.4 eV too high. These figures are from before hydrogen was tethered to the anions in the melt. The channel's gap, which the barrier for electrons subtracts, is unchecked, as are the density, the permittivity and the bonds.", "properties": {}}, "caveats": ["The barriers rest on the dipoles of the film's faces, which the potential and the assumed amount of hydrogen set, and the standard errors leave that out. The potential feels no long-range field, and nothing keeps a film unpolarised. So a stack's barriers are for the film's middle, between faces whose own can differ by 2 eV. An insulator that is grown on a sheet may meet it quite differently, and its screening of the sheet's gap isn't included.", "A stack has a gap if r²SCAN gives it over 0.3 eV at its one k-point. The others are averaged in, and the mean is unsound if they are the majority.", "By our own rule, a cell is partly crystallised if its cations' strongest Bragg peak is over half a perfect crystal's. Glassy ones have 0.15 to 0.4 of it, and some lie between.", "The hybrid's gaps of these glasses can miss those of real films by about 2 eV either way. Silica's is 9.9 eV against a measured 8.9 (Afanas'ev and Stesmans, 2000).", "The quick quench leaves defects in some films, such as molecules of water, or silicon with under four anions."], "this_stack": {"electron_barrier_ev": 1.521, "hole_barrier_ev": 2.863, "r2scan_gap_at_one_k_point_ev": 1.522}, "mean_of_all_stacks": {"electron_barrier_ev": 1.229, "hole_barrier_ev": 3.156, "percent_with_a_gap": 100.0}, "partly_crystallised": false, "strongest_bragg_peak_of_the_cations": 0.348, "closest_pair_across_without_hydrogen": {"atoms": "Te–O", "angstrom": 3.14}, "hydrogens_on_no_anion": 0, "oxygens_with_two_or_more_hydrogens": 2, "quench_ps": 14.7, "structure_from_learned_potential": {"lattice_angstrom": [[12.271, 0.0, 0.0], [-6.135, 10.627, 0.0], [0.0, 0.0, 26.222]], "sites_fractional": [["Mo", 0.1507, 0.6591, 0.0696], ["Te", 0.8188, 0.3265, 0.0003], ["Te", 0.8177, 0.3243, 0.1357], ["Mo", 0.3172, 0.9922, 0.0683], ["Te", 0.9849, 0.6594, 0.0008], ["Te", 0.9837, 0.6585, 0.138], ["Mo", 0.1498, 0.1589, 0.0694], ["Te", 0.8172, 0.8249, 0.0012], ["Te", 0.8181, 0.8265, 0.1379], ["Mo", 0.3171, 0.4952, 0.0702], ["Te", 0.9844, 0.1586, 0.0002], ["Te", 0.9841, 0.1595, 0.138], ["Mo", 0.485, 0.827, 0.0696], ["Te", 0.1522, 0.494, 0.0007], ["Te", 0.1486, 0.4923, 0.1387], ["Mo", 0.4848, 0.326, 0.069], ["Te", 0.1496, 0.9918, 0.0009], ["Te", 0.1514, 0.9927, 0.1376], ["Mo", 0.6513, 0.6588, 0.0699], ["Te", 0.3177, 0.3292, 0.0022], ["Te", 0.3164, 0.3262, 0.1367], ["Mo", 0.8183, 0.9931, 0.0692], ["Te", 0.4848, 0.6597, 0.0017], ["Te", 0.4854, 0.6603, 0.1386], ["Mo", 0.6503, 0.1586, 0.0677], ["Te", 0.3181, 0.8249, 0.0007], ["Te", 0.3173, 0.8267, 0.1377], ["Mo", 0.8179, 0.4928, 0.0689], ["Te", 0.4837, 0.1597, 0.9995], ["Te", 0.4837, 0.1571, 0.1358], ["Mo", 0.9841, 0.8254, 0.0696], ["Te", 0.6512, 0.4929, 0.0008], ["Te", 0.6514, 0.4912, 0.1381], ["Mo", 0.9861, 0.3262, 0.0686], ["Te", 0.6511, 0.9914, 0.0003], ["Te", 0.6525, 0.9954, 0.1373], ["O", 0.9145, 0.1261, 0.3649], ["O", 0.1203, 0.4274, 0.6975], ["O", 0.7244, 0.4615, 0.3107], ["O", 0.7396, 0.2701, 0.7153], ["O", 0.5593, 0.0608, 0.5164], ["O", 0.7148, 0.9598, 0.5337], ["Y", 0.3981, 0.8515, 0.7359], ["Ta", 0.0204, 0.3865, 0.5684], ["O", 0.2697, 0.7512, 0.5361], ["O", 0.0843, 0.1669, 0.7228], ["Ta", 0.1462, 0.4918, 0.4344], ["O", 0.418, 0.1664, 0.4366], ["O", 0.0299, 0.3306, 0.7871], ["O", 0.2119, 0.6612, 0.7469], ["Ta", 0.4214, 0.5189, 0.6568], ["O", 0.1309, 0.9224, 0.5031], ["O", 0.5634, 0.6241, 0.4275], ["O", 0.0018, 0.2361, 0.5423], ["O", 0.3026, 0.8083, 0.6589], ["O", 0.7541, 0.3443, 0.4528], ["O", 0.7679, 0.5642, 0.4347], ["O", 0.7663, 0.7544, 0.4943], ["O", 0.3377, 0.8413, 0.822], ["O", 0.738, 0.2874, 0.8114], ["O", 0.0061, 0.013, 0.3163], ["O", 0.8201, 0.1322, 0.7578], ["Ta", 0.9442, 0.8421, 0.4802], ["O", 0.2754, 0.082, 0.3475], ["Y", 0.8102, 0.7378, 0.6722], ["Ta", 0.6423, 0.5711, 0.4752], ["O", 0.2486, 0.0394, 0.6849], ["O", 0.2566, 0.3229, 0.8052], ["O", 0.7646, 0.5555, 0.6365], ["O", 0.0197, 0.5575, 0.4468], ["O", 0.6003, 0.5766, 0.5501], ["O", 0.9182, 0.3156, 0.6237], ["O", 0.9097, 0.416, 0.2489], ["Y", 0.5935, 0.9537, 0.3358], ["O", 0.9729, 0.9914, 0.5191], ["O", 0.1543, 0.5416, 0.6042], ["O", 0.7231, 0.1877, 0.3207], ["Ta", 0.1978, 0.0822, 0.5389], ["O", 0.9454, 0.6829, 0.5105], ["O", 0.6159, 0.3008, 0.5918], ["Y", 0.1588, 0.7661, 0.4715], ["O", 0.5139, 0.8583, 0.2531], ["Y", 0.0001, 0.1446, 0.4573], ["O", 0.2643, 0.9021, 0.4068], ["Y", 0.7104, 0.2112, 0.6358], ["O", 0.5916, 0.8862, 0.7281], ["O", 0.5919, 0.6436, 0.6536], ["O", 0.8048, 0.854, 0.6111], ["Ta", 0.4162, 0.0566, 0.3825], ["O", 0.4212, 0.3666, 0.3562], ["O", 0.449, 0.744, 0.3619], ["O", 0.9047, 0.428, 0.345], ["O", 0.4597, 0.7647, 0.5869], ["O", 0.8554, 0.916, 0.7209], ["O", 0.5237, 0.2645, 0.7064], ["O", 0.271, 0.683, 0.432], ["Ta", 0.437, 0.6769, 0.4267], ["O", 0.0805, 0.7012, 0.8251], ["Y", 0.638, 0.7688, 0.5669], ["O", 0.3744, 0.1699, 0.5487], ["O", 0.4777, 0.2544, 0.8104], ["Ta", 0.6345, 0.4662, 0.5941], ["Y", 0.5605, 0.2461, 0.4973], ["O", 0.5722, 0.0597, 0.4091], ["O", 0.4156, 0.6176, 0.5038], ["O", 0.7139, 0.4709, 0.5257], ["Ta", 0.315, 0.6252, 0.5535], ["O", 0.774, 0.0626, 0.6492], ["Ta", 0.3117, 0.2135, 0.8256], ["O", 0.3005, 0.487, 0.4243], ["Ta", 0.1792, 0.8731, 0.6574], ["Ta", 0.8689, 0.3159, 0.7681], ["O", 0.1416, 0.5262, 0.3619], ["O", 0.512, 0.401, 0.476], ["O", 0.5057, 0.1955, 0.3319], ["O", 0.0688, 0.7351, 0.3329], ["O", 0.8078, 0.1323, 0.4612], ["Y", 0.4183, 0.9202, 0.5806], ["O", 0.1705, 0.8514, 0.7384], ["Y", 0.0885, 0.9099, 0.3622], ["Y", 0.8712, 0.6159, 0.3582], ["O", 0.0152, 0.3288, 0.4296], ["Y", 0.3402, 0.316, 0.4321], ["O", 0.7062, 0.9252, 0.4013], ["O", 0.3241, 0.4025, 0.7097], ["O", 0.5121, 0.0697, 0.6354], ["O", 0.4747, 0.394, 0.6296], ["O", 0.4987, 0.0525, 0.7619], ["O", 0.1958, 0.1929, 0.4897], ["Y", 0.8174, 0.2489, 0.396], ["O", 0.2507, 0.9495, 0.5938], ["O", 0.5142, 0.8293, 0.4646], ["Y", 0.9192, 0.0495, 0.5889], ["O", 0.1607, 0.4914, 0.5107], ["O", 0.1545, 0.2229, 0.3902], ["O", 0.1976, 0.0642, 0.8005], ["Ta", 0.0492, 0.4668, 0.2975], ["O", 0.0671, 0.6625, 0.6751], ["O", 0.6482, 0.2771, 0.2285], ["Ta", 0.1906, 0.5992, 0.679], ["O", 0.4074, 0.9384, 0.3284], ["Y", 0.0684, 0.9754, 0.733], ["Ta", 0.7585, 0.995, 0.7146], ["O", 0.958, 0.9559, 0.423], ["O", 0.9173, 0.7245, 0.7449], ["O", 0.1757, 0.6136, 0.271], ["O", 0.4536, 0.2997, 0.2436], ["Ta", 0.1587, 0.3273, 0.7443], ["O", 0.9423, 0.4913, 0.7567], ["O", 0.1287, 0.1059, 0.5971], ["O", 0.2226, 0.222, 0.2863], ["Ta", 0.5819, 0.2214, 0.7616], ["Ta", 0.8657, 0.508, 0.485], ["O", 0.0636, 0.3212, 0.2923], ["O", 0.3402, 0.5015, 0.5956], ["O", 0.2967, 0.1918, 0.8967], ["O", 0.0183, 0.857, 0.6588], ["O", 0.3612, 0.6322, 0.6811], ["Ta", 0.3826, 0.2411, 0.3117], ["Y", 0.4086, 0.1768, 0.6364], ["O", 0.7356, 0.9177, 0.3007], ["O", 0.9111, 0.4281, 0.5367], ["Ta", 0.7549, 0.3387, 0.2866], ["Ta", 0.831, 0.9281, 0.3558], ["Ta", 0.0384, 0.6779, 0.7515], ["O", 0.0033, 0.778, 0.4253], ["Ta", 0.6474, 0.9979, 0.4759], ["Ta", 0.0796, 0.1898, 0.3271], ["O", 0.8462, 0.7809, 0.35], ["Y", 0.254, 0.7428, 0.3441], ["H", 0.4037, 0.3148, 0.2192], ["H", 0.4332, 0.8265, 0.2368], ["H", 0.572, 0.2853, 0.2295], ["H", 0.5505, 0.8096, 0.241], ["H", 0.2452, 0.7886, 0.8262], ["H", 0.0533, 0.6267, 0.8454], ["H", 0.2342, 0.1242, 0.9175], ["H", 0.3594, 0.9242, 0.8336]]}, "structure_after_r2scan": {"lattice_angstrom": [[12.271, 0.0, 0.0], [-6.135, 10.627, 0.0], [0.0, 0.0, 26.222]], "sites_fractional": [["Mo", 0.1427, 0.6587, 0.0659], ["Te", 0.8131, 0.3281, 0.9967], ["Te", 0.8128, 0.3262, 0.1322], ["Mo", 0.3113, 0.9946, 0.0645], ["Te", 0.9784, 0.6601, 0.9966], ["Te", 0.9773, 0.6598, 0.135], ["Mo", 0.1427, 0.1594, 0.0656], ["Te", 0.8109, 0.8262, 0.9975], ["Te", 0.8118, 0.8275, 0.1337], ["Mo", 0.3116, 0.4995, 0.0665], ["Te", 0.9792, 0.1606, 0.9959], ["Te", 0.9783, 0.1611, 0.1346], ["Mo", 0.4814, 0.8285, 0.0655], ["Te", 0.1462, 0.4958, 0.9965], ["Te", 0.1428, 0.4936, 0.1353], ["Mo", 0.4802, 0.3274, 0.0653], ["Te", 0.1434, 0.9933, 0.9973], ["Te", 0.1453, 0.9937, 0.1341], ["Mo", 0.6434, 0.6587, 0.0657], ["Te", 0.312, 0.332, 0.9991], ["Te", 0.3112, 0.3285, 0.1328], ["Mo", 0.8128, 0.9959, 0.0651], ["Te", 0.4788, 0.6614, 0.997], ["Te", 0.4801, 0.663, 0.135], ["Mo", 0.6442, 0.1595, 0.0643], ["Te", 0.3117, 0.826, 0.9974], ["Te", 0.3121, 0.8278, 0.1333], ["Mo", 0.8121, 0.4953, 0.0652], ["Te", 0.4784, 0.1611, 0.9958], ["Te", 0.4774, 0.1579, 0.1328], ["Mo", 0.9788, 0.826, 0.0655], ["Te", 0.6449, 0.4938, 0.9965], ["Te", 0.6456, 0.4932, 0.1346], ["Mo", 0.9815, 0.3275, 0.0647], ["Te", 0.6459, 0.9938, 0.996], ["Te", 0.6474, 0.997, 0.1338], ["O", 0.9147, 0.1246, 0.3677], ["O", 0.1217, 0.4276, 0.6991], ["O", 0.7222, 0.4589, 0.3129], ["O", 0.7444, 0.2723, 0.7144], ["O", 0.5608, 0.0607, 0.5175], ["O", 0.7174, 0.9606, 0.5346], ["Y", 0.3992, 0.852, 0.7359], ["Ta", 0.0226, 0.3849, 0.5692], ["O", 0.271, 0.7502, 0.5371], ["O", 0.0852, 0.1661, 0.7219], ["Ta", 0.1476, 0.4918, 0.4351], ["O", 0.4203, 0.1672, 0.4373], ["O", 0.0293, 0.3281, 0.7874], ["O", 0.2122, 0.6617, 0.7475], ["Ta", 0.4223, 0.5177, 0.6574], ["O", 0.1336, 0.9223, 0.5039], ["O", 0.5655, 0.624, 0.4287], ["O", 0.0041, 0.2351, 0.5421], ["O", 0.303, 0.8071, 0.6587], ["O", 0.7558, 0.3447, 0.4543], ["O", 0.7707, 0.564, 0.4367], ["O", 0.7685, 0.7532, 0.4961], ["O", 0.343, 0.8336, 0.8226], ["O", 0.7391, 0.2869, 0.8109], ["O", 0.0056, 0.0116, 0.3198], ["O", 0.8191, 0.1309, 0.7581], ["Ta", 0.9469, 0.8411, 0.482], ["O", 0.2766, 0.0809, 0.3484], ["Y", 0.8129, 0.7383, 0.673], ["Ta", 0.6439, 0.5708, 0.4766], ["O", 0.2506, 0.0392, 0.6849], ["O", 0.2556, 0.3203, 0.8058], ["O", 0.7653, 0.555, 0.638], ["O", 0.0215, 0.5573, 0.449], ["O", 0.6007, 0.5763, 0.5514], ["O", 0.922, 0.3107, 0.6247], ["O", 0.9065, 0.4127, 0.2508], ["Y", 0.5954, 0.9546, 0.3367], ["O", 0.9763, 0.9909, 0.5212], ["O", 0.1551, 0.5399, 0.6055], ["O", 0.7241, 0.1864, 0.3225], ["Ta", 0.1986, 0.0816, 0.54], ["O", 0.9477, 0.6827, 0.5125], ["O", 0.6165, 0.301, 0.5922], ["Y", 0.1608, 0.766, 0.4721], ["O", 0.5197, 0.8604, 0.2549], ["Y", 0.0011, 0.1439, 0.4586], ["O", 0.2649, 0.9018, 0.4077], ["Y", 0.7126, 0.212, 0.6349], ["O", 0.5919, 0.8852, 0.7281], ["O", 0.5928, 0.6422, 0.655], ["O", 0.8061, 0.8546, 0.6125], ["Ta", 0.4162, 0.0561, 0.3829], ["O", 0.421, 0.3661, 0.3563], ["O", 0.4508, 0.7436, 0.3631], ["O", 0.9043, 0.4289, 0.3469], ["O", 0.4611, 0.7644, 0.5877], ["O", 0.8568, 0.9159, 0.7214], ["O", 0.5303, 0.2661, 0.7051], ["O", 0.2738, 0.6831, 0.4336], ["Ta", 0.4385, 0.6769, 0.4277], ["O", 0.087, 0.7083, 0.8259], ["Y", 0.6399, 0.7702, 0.5676], ["O", 0.3758, 0.1698, 0.5492], ["O", 0.4773, 0.2536, 0.8086], ["Ta", 0.6352, 0.4668, 0.5954], ["Y", 0.5612, 0.2461, 0.4983], ["O", 0.5715, 0.0584, 0.4105], ["O", 0.417, 0.6167, 0.505], ["O", 0.7159, 0.4721, 0.5274], ["Ta", 0.316, 0.6242, 0.5542], ["O", 0.7739, 0.061, 0.6497], ["Ta", 0.3113, 0.2103, 0.826], ["O", 0.3016, 0.4868, 0.4252], ["Ta", 0.1804, 0.8726, 0.6575], ["Ta", 0.8701, 0.316, 0.7677], ["O", 0.1406, 0.5275, 0.3635], ["O", 0.5137, 0.4007, 0.4773], ["O", 0.5057, 0.195, 0.3324], ["O", 0.0691, 0.7337, 0.3347], ["O", 0.8095, 0.1334, 0.4625], ["Y", 0.421, 0.9202, 0.5807], ["O", 0.1754, 0.8525, 0.7377], ["Y", 0.089, 0.9084, 0.3636], ["Y", 0.871, 0.6137, 0.3593], ["O", 0.0178, 0.3282, 0.4308], ["Y", 0.3425, 0.3151, 0.4327], ["O", 0.7076, 0.9264, 0.4039], ["O", 0.3252, 0.4025, 0.7105], ["O", 0.5144, 0.069, 0.6359], ["O", 0.4737, 0.3924, 0.6303], ["O", 0.5019, 0.0531, 0.7607], ["O", 0.1978, 0.192, 0.4905], ["Y", 0.8205, 0.2499, 0.3971], ["O", 0.2527, 0.9504, 0.5942], ["O", 0.5169, 0.8285, 0.4662], ["Y", 0.9223, 0.0516, 0.5904], ["O", 0.1622, 0.4907, 0.512], ["O", 0.1552, 0.2221, 0.3921], ["O", 0.1981, 0.062, 0.8], ["Ta", 0.0469, 0.4664, 0.2986], ["O", 0.0691, 0.6633, 0.6759], ["O", 0.646, 0.2744, 0.2298], ["Ta", 0.1921, 0.5986, 0.6796], ["O", 0.4091, 0.938, 0.3295], ["Y", 0.0699, 0.9741, 0.7333], ["Ta", 0.7588, 0.994, 0.715], ["O", 0.9584, 0.9544, 0.4251], ["O", 0.9242, 0.73, 0.7456], ["O", 0.1744, 0.6129, 0.2727], ["O", 0.4508, 0.2981, 0.2433], ["Ta", 0.1597, 0.3251, 0.7456], ["O", 0.9445, 0.4935, 0.7576], ["O", 0.1318, 0.1078, 0.5984], ["O", 0.2196, 0.2173, 0.2881], ["Ta", 0.5837, 0.2219, 0.7617], ["Ta", 0.867, 0.5071, 0.487], ["O", 0.064, 0.322, 0.2953], ["O", 0.3402, 0.4999, 0.5964], ["O", 0.2971, 0.1875, 0.8966], ["O", 0.0198, 0.8569, 0.6583], ["O", 0.362, 0.632, 0.6819], ["Ta", 0.3823, 0.241, 0.3115], ["Y", 0.4103, 0.1762, 0.6366], ["O", 0.7369, 0.9164, 0.3029], ["O", 0.9113, 0.4258, 0.5389], ["Ta", 0.7506, 0.3357, 0.2878], ["Ta", 0.8319, 0.9268, 0.358], ["Ta", 0.0424, 0.6789, 0.7528], ["O", 0.0046, 0.7766, 0.4268], ["Ta", 0.6494, 0.9983, 0.4765], ["Ta", 0.0794, 0.1896, 0.3292], ["O", 0.8482, 0.78, 0.3522], ["Y", 0.2548, 0.7415, 0.3441], ["H", 0.4014, 0.3143, 0.2188], ["H", 0.4435, 0.8327, 0.2354], ["H", 0.5702, 0.2838, 0.2291], ["H", 0.5663, 0.8244, 0.2398], ["H", 0.2505, 0.7855, 0.8281], ["H", 0.0485, 0.6425, 0.851], ["H", 0.2347, 0.1163, 0.9163], ["H", 0.3756, 0.9103, 0.842]]}, "definitions": "The barrier for holes is the channel's valence edge less the insulator's, and that for electrons is the insulator's conduction edge less the channel's. By our own rule, the glass's valence edge passes over one filled level for every 20 anions, which in oxides usually puts it 0.2 to 0.7 eV under the highest, and with nitrogen can put it further. Its conduction edge passes over up to as many empty levels that are spread over fewer than ten atoms.", "run_times": ["r²SCAN and HSE06 on the channel in our DFT code, 2 runs (3 to 12 atoms): 17 to 235 s each on 16 vCPUs (AMD EPYC, Intel Xeon).", "melt, quench and vibrations of the glass with PET-MAD, 6 runs (99 atoms): 1,060 to 2,200 s each on 4 vCPUs (AMD EPYC, Intel Xeon).", "r²SCAN relaxation of the glass in our DFT code, 6 runs (99 atoms): 220 to 513 s each on 16 vCPUs (AMD EPYC, Intel Xeon).", "levels of the glass in our DFT code, once with HSE06 and twice with dielectric-dependent PBE0, 6 runs (99 atoms): 176 to 459 s each on 16 vCPUs (AMD EPYC, Intel Xeon).", "melt and quench of the film with PET-MAD, 16 runs (142 atoms): 1,502 to 2,616 s each on 4 vCPUs (AMD EPYC, Intel Xeon).", "relaxation of the sheet on the film with PET-MAD and D3, 16 runs (178 atoms): 366 to 840 s each on 4 vCPUs (AMD EPYC, Intel Xeon).", "r²SCAN+rVV10 relaxation of the stack in our DFT code, 16 runs (178 atoms): 103 to 316 s each on 16 vCPUs (AMD EPYC, Intel Xeon)."]}